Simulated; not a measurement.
{"material": "amorphous Lu₀.₈Si₀.₂O₁.₆ on 4H-SiC", "family": "amorphous insulators on GaN and silicon carbide", "design": {"channel": "4H-SiC", "host": "Lu", "guest": "Si", "share": 0.2, "nitrogen": 0}, "what": "one periodic stack of amorphous Lu₀.₈Si₀.₂O₁.₆ and 4H-SiC(0001), with two interfaces", "formula": "Lu28C120H24O68Si127", "method": "Quenched from the melt with the learned potential PET-MAD, and partly relaxed in r²SCAN with the channel's inner planes held. The barriers use this stack's line-up, HSE06 edges for the channel, and dielectric-dependent PBE0 edges for the vibrating glass. The channel is two mirrored halves, whose backs are capped with hydrogen and face each other across a gap.", "check_against_measurements": {"summary": "Barriers for holes were compared with 18 photoemission values from three groups, mostly of simple oxides on GaN. A change of insulator within one group's values was 0.63 eV off, against 1.03 eV for predicting no change, but among the metal oxides alone it was hardly better than predicting no change. Barriers for electrons failed the same check (1.6 eV off, no better than no change), and oxynitrides, the interface's own dipole and the other properties are unchecked.", "properties": {"barrier for holes": {"bar": "missed, with an error in a change of 0.63 eV, where 0.5 was allowed and predicting no change gives 1.03", "least_change_taken_as_resolved": "0.65 eV"}}, "failed": {"barrier for electrons": "an error in a change of 1.63 eV, against a bar of 0.50 and 1.60 for predicting no change"}}, "known_limit": "Against 12 measured cases on GaN and SiC, ten of this method's conduction edges were within about 0.8 eV, as often high as low. MgO's was about 3 eV too low, and that of an oxide of Al and Ti 1.5 eV too high. So a change in the barrier for electrons between insulators was no better than predicting none.", "caveats": ["By our own rule, a cell is partly crystallised if its cations' strongest Bragg peak is over half a perfect crystal's. Glassy ones have 0.15 to 0.4 of it, and some lie between.", "The hybrid's gaps of these glasses can miss those of real films by about 2 eV either way. Silica's is 9.9 eV against a measured 8.9 (Afanas'ev and Stesmans, 2000), and MgO's barriers on GaN are 2.3 eV for holes and 0.1 for electrons, against a measured 1.2 and 2.8 (Supardan and colleagues, 2019)."], "quench_ps": 13.8, "partly_crystallised": false, "strongest_bragg_peak_of_the_cations": 0.443, "barriers_ev": {"electrons": 0.714, "holes": 2.24}, "r2scan_gap_at_one_k_point_ev": 3.064, "largest_force_left_ev_angstrom": 0.105, "structure_from_learned_potential": {"lattice_angstrom": [[9.228, 5.328, 0.0], [-9.228, 5.328, 0.0], [0.0, 0.0, 43.716]], "sites_fractional": [["Si", 0.004, 0.505, 0.6259], ["Si", 0.1691, 0.836, 0.6261], ["Si", 0.0017, 0.9999, 0.6268], ["Si", 0.1612, 0.3324, 0.6282], ["Si", 0.335, 0.6653, 0.6267], ["Si", 0.3367, 0.1689, 0.6276], ["Si", 0.4994, 0.5007, 0.6259], ["Si", 0.6675, 0.8296, 0.6275], ["Si", 0.5001, 0.0006, 0.627], ["Si", 0.6737, 0.3346, 0.6266], ["Si", 0.8372, 0.6679, 0.6272], ["Si", 0.8293, 0.1592, 0.6254], ["C", 0.1703, 0.6694, 0.6123], ["C", 0.3348, 0.0022, 0.6125], ["C", 0.1685, 0.1687, 0.6136], ["C", 0.3303, 0.497, 0.6124], ["C", 0.5019, 0.8337, 0.6132], ["C", 0.5038, 0.3342, 0.6134], ["C", 0.669, 0.6654, 0.6125], ["C", 0.8339, 0.9962, 0.6121], ["C", 0.6661, 0.1652, 0.612], ["C", 0.8366, 0.5026, 0.6123], ["C", 0.0015, 0.8338, 0.6124], ["C", 0.9967, 0.3326, 0.6129], ["Si", 0.1674, 0.6672, 0.5691], ["Si", 0.3336, 0.0005, 0.5693], ["Si", 0.1672, 0.1673, 0.5697], ["Si", 0.3324, 0.4991, 0.5693], ["Si", 0.5004, 0.8335, 0.5696], ["Si", 0.5005, 0.3332, 0.5696], ["Si", 0.6673, 0.6666, 0.5693], ["Si", 0.8332, 0.999, 0.5691], ["Si", 0.6663, 0.1663, 0.569], ["Si", 0.8337, 0.5005, 0.5691], ["Si", 0.9999, 0.8333, 0.5692], ["Si", 0.9995, 0.3333, 0.5694], ["C", 0.1667, 0.5, 0.555], ["C", 0.3333, 0.8333, 0.555], ["C", 0.1667, 1.0, 0.555], ["C", 0.3333, 0.3333, 0.555], ["C", 0.5, 0.6667, 0.555], ["C", 0.5, 0.1667, 0.555], ["C", 0.6667, 0.5, 0.555], ["C", 0.8333, 0.8333, 0.555], ["C", 0.6667, 1.0, 0.555], ["C", 0.8333, 0.3333, 0.555], ["C", 0.0, 0.6667, 0.555], ["C", 0.0, 0.1667, 0.555], ["Si", 0.1667, 0.5, 0.5117], ["Si", 0.3333, 0.8333, 0.5117], ["Si", 0.1667, 1.0, 0.5117], ["Si", 0.3333, 0.3333, 0.5117], ["Si", 0.5, 0.6667, 0.5117], ["Si", 0.5, 0.1667, 0.5117], ["Si", 0.6667, 0.5, 0.5117], ["Si", 0.8333, 0.8333, 0.5117], ["Si", 0.6667, 1.0, 0.5117], ["Si", 0.8333, 0.3333, 0.5117], ["Si", 0.0, 0.6667, 0.5117], ["Si", 0.0, 0.1667, 0.5117], ["C", 0.1667, 0.6667, 0.4973], ["C", 0.3333, 0.0, 0.4973], ["C", 0.1667, 0.1667, 0.4973], ["C", 0.3333, 0.5, 0.4973], ["C", 0.5, 0.8333, 0.4973], ["C", 0.5, 0.3333, 0.4973], ["C", 0.6667, 0.6667, 0.4973], ["C", 0.8333, 0.0, 0.4973], ["C", 0.6667, 0.1667, 0.4973], ["C", 0.8333, 0.5, 0.4973], ["C", 0.0, 0.8333, 0.4973], ["C", 0.0, 0.3333, 0.4973], ["Si", 0.1667, 0.6667, 0.4541], ["Si", 0.3333, 0.0, 0.4541], ["Si", 0.1667, 0.1667, 0.4541], ["Si", 0.3333, 0.5, 0.4541], ["Si", 0.5, 0.8333, 0.4541], ["Si", 0.5, 0.3333, 0.4541], ["Si", 0.6667, 0.6667, 0.4541], ["Si", 0.8333, 0.0, 0.4541], ["Si", 0.6667, 0.1667, 0.4541], ["Si", 0.8333, 0.5, 0.4541], ["Si", 0.0, 0.8333, 0.4541], ["Si", 0.0, 0.3333, 0.4541], ["C", 1.0, 0.5, 0.4398], ["C", 0.1667, 0.8333, 0.4398], ["C", 0.0, 0.0, 0.4398], ["C", 0.1667, 0.3333, 0.4398], ["C", 0.3333, 0.6667, 0.4398], ["C", 0.3333, 0.1667, 0.4398], ["C", 0.5, 0.5, 0.4398], ["C", 0.6667, 0.8333, 0.4398], ["C", 0.5, 1.0, 0.4398], ["C", 0.6667, 0.3333, 0.4398], ["C", 0.8333, 0.6667, 0.4398], ["C", 0.8333, 0.1667, 0.4398], ["Si", 1.0, 0.5, 0.3965], ["Si", 0.1667, 0.8333, 0.3965], ["Si", 0.0, 0.0, 0.3965], ["Si", 0.1667, 0.3333, 0.3965], ["Si", 0.3333, 0.6667, 0.3965], ["Si", 0.3333, 0.1667, 0.3965], ["Si", 0.5, 0.5, 0.3965], ["Si", 0.6667, 0.8333, 0.3965], ["Si", 0.5, 1.0, 0.3965], ["Si", 0.6667, 0.3333, 0.3965], ["Si", 0.8333, 0.6667, 0.3965], ["Si", 0.8333, 0.1667, 0.3965], ["C", 0.1667, 0.6667, 0.3821], ["C", 0.3333, 0.0, 0.3821], ["C", 0.1667, 0.1667, 0.3821], ["C", 0.3333, 0.5, 0.3821], ["C", 0.5, 0.8333, 0.3821], ["C", 0.5, 0.3333, 0.3821], ["C", 0.6667, 0.6667, 0.3821], ["C", 0.8333, 0.0, 0.3821], ["C", 0.6667, 0.1667, 0.3821], ["C", 0.8333, 0.5, 0.3821], ["C", 0.0, 0.8333, 0.3821], ["C", 0.0, 0.3333, 0.3821], ["H", 0.1667, 0.6667, 0.3576], ["H", 0.3333, 0.0, 0.3576], ["H", 0.1667, 0.1667, 0.3576], ["H", 0.3333, 0.5, 0.3576], ["H", 0.5, 0.8333, 0.3576], ["H", 0.5, 0.3333, 0.3576], ["H", 0.6667, 0.6667, 0.3576], ["H", 0.8333, 0.0, 0.3576], ["H", 0.6667, 0.1667, 0.3576], ["H", 0.8333, 0.5, 0.3576], ["H", 0.0, 0.8333, 0.3576], ["H", 0.0, 0.3333, 0.3576], ["Si", 0.9999, 0.503, 0.9988], ["Si", 0.1682, 0.8357, 0.0043], ["Si", 0.0, 0.001, 0.0009], ["Si", 0.164, 0.34, 0.9984], ["Si", 0.3329, 0.6752, 0.9984], ["Si", 0.3286, 0.1733, 0.9984], ["Si", 0.4971, 0.5036, 0.9992], ["Si", 0.6706, 0.8329, 0.0008], ["Si", 0.5033, 0.0069, 0.9998], ["Si", 0.6642, 0.3374, 0.9999], ["Si", 0.8359, 0.6688, 0.0018], ["Si", 0.8327, 0.1713, 0.9998], ["C", 0.1667, 0.6683, 0.015], ["C", 0.3354, 0.007, 0.0138], ["C", 0.1638, 0.1707, 0.0136], ["C", 0.3323, 0.506, 0.0134], ["C", 0.503, 0.838, 0.0134], ["C", 0.4958, 0.3361, 0.0137], ["C", 0.6674, 0.6659, 0.0146], ["C", 0.8343, 0.0033, 0.0141], ["C", 0.6671, 0.1712, 0.0145], ["C", 0.8334, 0.5024, 0.0143], ["C", 1.0, 0.8355, 0.0162], ["C", 0.9983, 0.3362, 0.0142], ["Si", 0.1667, 0.6659, 0.0579], ["Si", 0.3345, 0.0022, 0.0576], ["Si", 0.1664, 0.1679, 0.0573], ["Si", 0.333, 0.5011, 0.0569], ["Si", 0.5004, 0.8339, 0.0572], ["Si", 0.4988, 0.3336, 0.0572], ["Si", 0.6664, 0.6659, 0.0579], ["Si", 0.8337, 0.001, 0.0576], ["Si", 0.6669, 0.1674, 0.0576], ["Si", 0.8334, 0.5002, 0.0576], ["Si", 0.9996, 0.8334, 0.0588], ["Si", 0.9998, 0.3339, 0.0573], ["C", 0.1667, 0.5, 0.0719], ["C", 0.3333, 0.8333, 0.0719], ["C", 0.1667, 1.0, 0.0719], ["C", 0.3333, 0.3333, 0.0719], ["C", 0.5, 0.6667, 0.0719], ["C", 0.5, 0.1667, 0.0719], ["C", 0.6667, 0.5, 0.0719], ["C", 0.8333, 0.8333, 0.0719], ["C", 0.6667, 1.0, 0.0719], ["C", 0.8333, 0.3333, 0.0719], ["C", 0.0, 0.6667, 0.0719], ["C", 0.0, 0.1667, 0.0719], ["Si", 0.1667, 0.5, 0.1152], ["Si", 0.3333, 0.8333, 0.1152], ["Si", 0.1667, 1.0, 0.1152], ["Si", 0.3333, 0.3333, 0.1152], ["Si", 0.5, 0.6667, 0.1152], ["Si", 0.5, 0.1667, 0.1152], ["Si", 0.6667, 0.5, 0.1152], ["Si", 0.8333, 0.8333, 0.1152], ["Si", 0.6667, 1.0, 0.1152], ["Si", 0.8333, 0.3333, 0.1152], ["Si", 0.0, 0.6667, 0.1152], ["Si", 0.0, 0.1667, 0.1152], ["C", 0.1667, 0.6667, 0.1296], ["C", 0.3333, 0.0, 0.1296], ["C", 0.1667, 0.1667, 0.1296], ["C", 0.3333, 0.5, 0.1296], ["C", 0.5, 0.8333, 0.1296], ["C", 0.5, 0.3333, 0.1296], ["C", 0.6667, 0.6667, 0.1296], ["C", 0.8333, 0.0, 0.1296], ["C", 0.6667, 0.1667, 0.1296], ["C", 0.8333, 0.5, 0.1296], ["C", 0.0, 0.8333, 0.1296], ["C", 0.0, 0.3333, 0.1296], ["Si", 0.1667, 0.6667, 0.1728], ["Si", 0.3333, 0.0, 0.1728], ["Si", 0.1667, 0.1667, 0.1728], ["Si", 0.3333, 0.5, 0.1728], ["Si", 0.5, 0.8333, 0.1728], ["Si", 0.5, 0.3333, 0.1728], ["Si", 0.6667, 0.6667, 0.1728], ["Si", 0.8333, 0.0, 0.1728], ["Si", 0.6667, 0.1667, 0.1728], ["Si", 0.8333, 0.5, 0.1728], ["Si", 0.0, 0.8333, 0.1728], ["Si", 0.0, 0.3333, 0.1728], ["C", 1.0, 0.5, 0.1871], ["C", 0.1667, 0.8333, 0.1871], ["C", 0.0, 0.0, 0.1871], ["C", 0.1667, 0.3333, 0.1871], ["C", 0.3333, 0.6667, 0.1871], ["C", 0.3333, 0.1667, 0.1871], ["C", 0.5, 0.5, 0.1871], ["C", 0.6667, 0.8333, 0.1871], ["C", 0.5, 1.0, 0.1871], ["C", 0.6667, 0.3333, 0.1871], ["C", 0.8333, 0.6667, 0.1871], ["C", 0.8333, 0.1667, 0.1871], ["Si", 1.0, 0.5, 0.2304], ["Si", 0.1667, 0.8333, 0.2304], ["Si", 0.0, 0.0, 0.2304], ["Si", 0.1667, 0.3333, 0.2304], ["Si", 0.3333, 0.6667, 0.2304], ["Si", 0.3333, 0.1667, 0.2304], ["Si", 0.5, 0.5, 0.2304], ["Si", 0.6667, 0.8333, 0.2304], ["Si", 0.5, 1.0, 0.2304], ["Si", 0.6667, 0.3333, 0.2304], ["Si", 0.8333, 0.6667, 0.2304], ["Si", 0.8333, 0.1667, 0.2304], ["C", 0.1667, 0.6667, 0.2448], ["C", 0.3333, 0.0, 0.2448], ["C", 0.1667, 0.1667, 0.2448], ["C", 0.3333, 0.5, 0.2448], ["C", 0.5, 0.8333, 0.2448], ["C", 0.5, 0.3333, 0.2448], ["C", 0.6667, 0.6667, 0.2448], ["C", 0.8333, 0.0, 0.2448], ["C", 0.6667, 0.1667, 0.2448], ["C", 0.8333, 0.5, 0.2448], ["C", 0.0, 0.8333, 0.2448], ["C", 0.0, 0.3333, 0.2448], ["H", 0.1667, 0.6667, 0.2693], ["H", 0.3333, 0.0, 0.2693], ["H", 0.1667, 0.1667, 0.2693], ["H", 0.3333, 0.5, 0.2693], ["H", 0.5, 0.8333, 0.2693], ["H", 0.5, 0.3333, 0.2693], ["H", 0.6667, 0.6667, 0.2693], ["H", 0.8333, 0.0, 0.2693], ["H", 0.6667, 0.1667, 0.2693], ["H", 0.8333, 0.5, 0.2693], ["H", 0.0, 0.8333, 0.2693], ["H", 0.0, 0.3333, 0.2693], ["O", 0.6025, 0.3788, 0.8397], ["O", 0.4975, 0.5163, 0.9618], ["O", 0.2686, 0.734, 0.8889], ["Lu", 0.1734, 0.0138, 0.6965], ["Si", 0.392, 0.3039, 0.7421], ["Si", 0.0151, 0.835, 0.9507], ["O", 0.9742, 0.2292, 0.8488], ["O", 0.553, 0.0334, 0.7899], ["O", 0.892, 0.1726, 0.7232], ["O", 0.8045, 0.391, 0.7781], ["O", 0.5326, 0.0012, 0.9068], ["O", 0.4939, 0.0054, 0.6647], ["O", 0.3671, 0.4452, 0.8419], ["O", 0.3438, 0.1681, 0.6657], ["O", 0.3521, 0.1398, 0.7303], ["O", 0.5274, 0.0148, 0.7269], ["Lu", 0.5712, 0.2082, 0.9258], ["O", 0.9994, 0.504, 0.9622], ["Lu", 0.3155, 0.5227, 0.9316], ["O", 0.5391, 0.7319, 0.912], ["O", 0.1554, 0.8354, 0.9664], ["O", 0.709, 0.7893, 0.7236], ["O", 0.7688, 0.3644, 0.9048], ["O", 0.0285, 0.3366, 0.7791], ["Lu", 0.667, 0.6559, 0.9311], ["O", 0.0703, 0.8529, 0.8382], ["O", 0.6936, 0.3331, 0.664], ["O", 0.1358, 0.4234, 0.9015], ["O", 0.4001, 0.9426, 0.8473], ["O", 0.2426, 0.3108, 0.737], ["O", 0.7293, 0.9573, 0.8511], ["O", 0.0365, 0.9874, 0.7888], ["Lu", 0.6377, 0.8778, 0.8069], ["O", 0.0016, 0.9785, 0.7263], ["O", 0.168, 0.84, 0.6639], ["Si", 0.3322, 0.5532, 0.8226], ["O", 0.9974, 0.505, 0.7293], ["Lu", 0.5113, 0.1424, 0.828], ["O", 0.1707, 0.523, 0.8266], ["O", 0.2121, 0.8448, 0.7203], ["O", 0.4985, 0.4164, 0.716], ["Si", 0.8127, 0.128, 0.8625], ["Lu", 0.993, 0.9147, 0.8787], ["Si", 0.8368, 0.4609, 0.7446], ["Lu", 0.5431, 0.486, 0.8079], ["O", 0.8196, 0.1398, 0.6627], ["Si", 0.1391, 0.0042, 0.8178], ["O", 0.0631, 0.8368, 0.9161], ["O", 0.328, 0.6938, 0.9612], ["O", 0.0105, 0.5189, 0.6639], ["Lu", 0.8439, 0.816, 0.7616], ["O", 0.1397, 0.1056, 0.8452], ["O", 0.3139, 0.179, 0.9608], ["O", 0.8299, 0.6073, 0.7346], ["Lu", 0.3039, 0.8708, 0.9259], ["O", 0.5074, 0.0133, 0.962], ["O", 0.6719, 0.8183, 0.6648], ["O", 0.3196, 0.6265, 0.7235], ["O", 0.8249, 0.1659, 0.962], ["Lu", 0.6784, 0.9781, 0.9347], ["O", 0.6567, 0.3398, 0.9635], ["Lu", 0.1837, 0.2966, 0.8716], ["O", 0.0056, 0.9987, 0.6644], ["Si", 0.2727, 0.1836, 0.9239], ["Lu", 0.3196, 0.4683, 0.6945], ["O", 0.114, 0.1156, 0.9073], ["O", 0.3344, 0.6589, 0.6639], ["Lu", 0.0325, 0.1591, 0.7598], ["Lu", 0.1958, 0.554, 0.7642], ["O", 0.6909, 0.8259, 0.9637], ["Lu", 0.9006, 0.323, 0.6902], ["O", 0.3686, 0.5378, 0.7873], ["Lu", 0.4876, 0.8354, 0.8745], ["Lu", 0.3411, 0.9527, 0.7645], ["Lu", 0.3886, 0.8234, 0.6981], ["Lu", 0.9468, 0.3472, 0.9279], ["O", 0.731, 0.2043, 0.8452], ["O", 0.4947, 0.5094, 0.6631], ["O", 0.0027, 0.9732, 0.9632], ["Lu", 0.19, 0.7368, 0.8396], ["O", 0.2277, 0.7474, 0.7859], ["O", 0.2982, 0.0554, 0.8031], ["O", 0.445, 0.719, 0.8321], ["O", 0.4719, 0.33, 0.7741], ["O", 0.3477, 0.0927, 0.9108], ["Lu", 0.7164, 0.1415, 0.7557], ["Lu", 0.9365, 0.3766, 0.8196], ["O", 0.8485, 0.6683, 0.6657], ["O", 0.6911, 0.7102, 0.7973], ["Lu", 0.6692, 0.6184, 0.6957], ["O", 0.9563, 0.5568, 0.8439], ["O", 0.8275, 0.1223, 0.8995], ["Lu", 0.5287, 0.1877, 0.6949], ["O", 0.3577, 0.3494, 0.9106], ["O", 0.1434, 0.335, 0.6658], ["O", 0.7948, 0.7009, 0.8895], ["Lu", 0.7779, 0.5037, 0.8698], ["O", 0.7303, 0.3186, 0.7228], ["Lu", 0.021, 0.6747, 0.6961], ["O", 0.8603, 0.6928, 0.9625], ["O", 0.1615, 0.3509, 0.9615], ["O", 0.7961, 0.0013, 0.7728], ["Lu", 0.8365, 0.9805, 0.6953]]}, "structure_after_r2scan": {"lattice_angstrom": [[9.228, 5.328, 0.0], [-9.228, 5.328, 0.0], [0.0, 0.0, 43.716]], "sites_fractional": [["Si", 0.9988, 0.4989, 0.626], ["Si", 0.1655, 0.8334, 0.6256], ["Si", 0.0027, 0.9999, 0.6269], ["Si", 0.1641, 0.3316, 0.6274], ["Si", 0.3281, 0.6638, 0.6264], ["Si", 0.3362, 0.1687, 0.628], ["Si", 0.5022, 0.5025, 0.6266], ["Si", 0.6619, 0.8317, 0.6281], ["Si", 0.496, 0.9966, 0.6269], ["Si", 0.6679, 0.337, 0.6272], ["Si", 0.8401, 0.6691, 0.6272], ["Si", 0.8272, 0.16, 0.6267], ["C", 0.164, 0.6657, 0.6118], ["C", 0.3327, 0.001, 0.6126], ["C", 0.1685, 0.1678, 0.6133], ["C", 0.3322, 0.4981, 0.613], ["C", 0.4972, 0.8313, 0.6125], ["C", 0.5004, 0.3347, 0.6129], ["C", 0.6697, 0.6684, 0.6136], ["C", 0.8323, 0.9967, 0.6132], ["C", 0.6638, 0.166, 0.6132], ["C", 0.8339, 0.5007, 0.6123], ["C", 0.0007, 0.8346, 0.6117], ["C", 0.9971, 0.3301, 0.6131], ["Si", 0.1661, 0.6666, 0.569], ["Si", 0.3333, 0.0004, 0.5694], ["Si", 0.1673, 0.167, 0.5697], ["Si", 0.333, 0.4992, 0.5695], ["Si", 0.4996, 0.833, 0.5694], ["Si", 0.4998, 0.3333, 0.5695], ["Si", 0.6676, 0.6673, 0.5698], ["Si", 0.833, 0.9989, 0.5696], ["Si", 0.666, 0.1666, 0.5696], ["Si", 0.8333, 0.5002, 0.5693], ["Si", 0.9997, 0.8334, 0.569], ["Si", 0.9994, 0.3325, 0.5695], ["C", 0.1667, 0.5, 0.555], ["C", 0.3333, 0.8333, 0.555], ["C", 0.1667, 1.0, 0.555], ["C", 0.3333, 0.3333, 0.555], ["C", 0.5, 0.6667, 0.555], ["C", 0.5, 0.1667, 0.555], ["C", 0.6667, 0.5, 0.555], ["C", 0.8333, 0.8333, 0.555], ["C", 0.6667, 1.0, 0.555], ["C", 0.8333, 0.3333, 0.555], ["C", 0.0, 0.6667, 0.555], ["C", 0.0, 0.1667, 0.555], ["Si", 0.1667, 0.5, 0.5117], ["Si", 0.3333, 0.8333, 0.5117], ["Si", 0.1667, 1.0, 0.5117], ["Si", 0.3333, 0.3333, 0.5117], ["Si", 0.5, 0.6667, 0.5117], ["Si", 0.5, 0.1667, 0.5117], ["Si", 0.6667, 0.5, 0.5117], ["Si", 0.8333, 0.8333, 0.5117], ["Si", 0.6667, 1.0, 0.5117], ["Si", 0.8333, 0.3333, 0.5117], ["Si", 0.0, 0.6667, 0.5117], ["Si", 0.0, 0.1667, 0.5117], ["C", 0.1667, 0.6667, 0.4973], ["C", 0.3333, 0.0, 0.4973], ["C", 0.1667, 0.1667, 0.4973], ["C", 0.3333, 0.5, 0.4973], ["C", 0.5, 0.8333, 0.4973], ["C", 0.5, 0.3333, 0.4973], ["C", 0.6667, 0.6667, 0.4973], ["C", 0.8333, 0.0, 0.4973], ["C", 0.6667, 0.1667, 0.4973], ["C", 0.8333, 0.5, 0.4973], ["C", 0.0, 0.8333, 0.4973], ["C", 0.0, 0.3333, 0.4973], ["Si", 0.1667, 0.6667, 0.4541], ["Si", 0.3333, 0.0, 0.4541], ["Si", 0.1667, 0.1667, 0.4541], ["Si", 0.3333, 0.5, 0.4541], ["Si", 0.5, 0.8333, 0.4541], ["Si", 0.5, 0.3333, 0.4541], ["Si", 0.6667, 0.6667, 0.4541], ["Si", 0.8333, 0.0, 0.4541], ["Si", 0.6667, 0.1667, 0.4541], ["Si", 0.8333, 0.5, 0.4541], ["Si", 0.0, 0.8333, 0.4541], ["Si", 0.0, 0.3333, 0.4541], ["C", 1.0, 0.5, 0.4398], ["C", 0.1667, 0.8333, 0.4398], ["C", 0.0, 0.0, 0.4398], ["C", 0.1667, 0.3333, 0.4398], ["C", 0.3333, 0.6667, 0.4398], ["C", 0.3333, 0.1667, 0.4398], ["C", 0.5, 0.5, 0.4398], ["C", 0.6667, 0.8333, 0.4398], ["C", 0.5, 1.0, 0.4398], ["C", 0.6667, 0.3333, 0.4398], ["C", 0.8333, 0.6667, 0.4398], ["C", 0.8333, 0.1667, 0.4398], ["Si", 1.0, 0.5, 0.3965], ["Si", 0.1667, 0.8333, 0.3965], ["Si", 0.0, 0.0, 0.3965], ["Si", 0.1667, 0.3333, 0.3965], ["Si", 0.3333, 0.6667, 0.3965], ["Si", 0.3333, 0.1667, 0.3965], ["Si", 0.5, 0.5, 0.3965], ["Si", 0.6667, 0.8333, 0.3965], ["Si", 0.5, 1.0, 0.3965], ["Si", 0.6667, 0.3333, 0.3965], ["Si", 0.8333, 0.6667, 0.3965], ["Si", 0.8333, 0.1667, 0.3965], ["C", 0.1667, 0.6667, 0.3821], ["C", 0.3333, 0.0, 0.3821], ["C", 0.1667, 0.1667, 0.3821], ["C", 0.3333, 0.5, 0.3821], ["C", 0.5, 0.8333, 0.3821], ["C", 0.5, 0.3333, 0.3821], ["C", 0.6667, 0.6667, 0.3821], ["C", 0.8333, 0.0, 0.3821], ["C", 0.6667, 0.1667, 0.3821], ["C", 0.8333, 0.5, 0.3821], ["C", 0.0, 0.8333, 0.3821], ["C", 0.0, 0.3333, 0.3821], ["H", 0.1667, 0.6667, 0.3576], ["H", 0.3333, 0.0, 0.3576], ["H", 0.1667, 0.1667, 0.3576], ["H", 0.3333, 0.5, 0.3576], ["H", 0.5, 0.8333, 0.3576], ["H", 0.5, 0.3333, 0.3576], ["H", 0.6667, 0.6667, 0.3576], ["H", 0.8333, 0.0, 0.3576], ["H", 0.6667, 0.1667, 0.3576], ["H", 0.8333, 0.5, 0.3576], ["H", 0.0, 0.8333, 0.3576], ["H", 0.0, 0.3333, 0.3576], ["Si", 0.9996, 0.4987, 0.9982], ["Si", 0.1699, 0.8331, 0.0044], ["Si", 0.0012, 0.9978, 0.0005], ["Si", 0.1643, 0.3363, 0.9982], ["Si", 0.3335, 0.6712, 0.9981], ["Si", 0.3292, 0.169, 0.9986], ["Si", 0.4972, 0.4992, 0.9994], ["Si", 0.671, 0.8273, 0.0007], ["Si", 0.5042, 0.0029, 0.9998], ["Si", 0.6639, 0.3349, 0.9994], ["Si", 0.8378, 0.6663, 0.0019], ["Si", 0.8327, 0.1676, 0.9999], ["C", 0.1669, 0.665, 0.0147], ["C", 0.3365, 0.004, 0.0139], ["C", 0.1643, 0.1678, 0.0134], ["C", 0.3324, 0.5027, 0.0132], ["C", 0.5036, 0.8341, 0.0133], ["C", 0.4961, 0.3326, 0.0138], ["C", 0.6682, 0.662, 0.0148], ["C", 0.8347, 0.9996, 0.0137], ["C", 0.6676, 0.169, 0.0143], ["C", 0.8338, 0.4993, 0.014], ["C", 0.0015, 0.8335, 0.0161], ["C", 0.9987, 0.3329, 0.014], ["Si", 0.1665, 0.6651, 0.0576], ["Si", 0.3348, 0.0018, 0.0576], ["Si", 0.1661, 0.1672, 0.0571], ["Si", 0.3328, 0.5005, 0.0568], ["Si", 0.5005, 0.8332, 0.057], ["Si", 0.4988, 0.3329, 0.0571], ["Si", 0.6666, 0.6651, 0.0578], ["Si", 0.8339, 0.0004, 0.0574], ["Si", 0.6669, 0.1673, 0.0573], ["Si", 0.8334, 0.4995, 0.0573], ["Si", 0.9998, 0.8332, 0.0586], ["Si", 0.9997, 0.3333, 0.0571], ["C", 0.1667, 0.5, 0.0719], ["C", 0.3333, 0.8333, 0.0719], ["C", 0.1667, 1.0, 0.0719], ["C", 0.3333, 0.3333, 0.0719], ["C", 0.5, 0.6667, 0.0719], ["C", 0.5, 0.1667, 0.0719], ["C", 0.6667, 0.5, 0.0719], ["C", 0.8333, 0.8333, 0.0719], ["C", 0.6667, 1.0, 0.0719], ["C", 0.8333, 0.3333, 0.0719], ["C", 0.0, 0.6667, 0.0719], ["C", 0.0, 0.1667, 0.0719], ["Si", 0.1667, 0.5, 0.1152], ["Si", 0.3333, 0.8333, 0.1152], ["Si", 0.1667, 1.0, 0.1152], ["Si", 0.3333, 0.3333, 0.1152], ["Si", 0.5, 0.6667, 0.1152], ["Si", 0.5, 0.1667, 0.1152], ["Si", 0.6667, 0.5, 0.1152], ["Si", 0.8333, 0.8333, 0.1152], ["Si", 0.6667, 1.0, 0.1152], ["Si", 0.8333, 0.3333, 0.1152], ["Si", 0.0, 0.6667, 0.1152], ["Si", 0.0, 0.1667, 0.1152], ["C", 0.1667, 0.6667, 0.1296], ["C", 0.3333, 0.0, 0.1296], ["C", 0.1667, 0.1667, 0.1296], ["C", 0.3333, 0.5, 0.1296], ["C", 0.5, 0.8333, 0.1296], ["C", 0.5, 0.3333, 0.1296], ["C", 0.6667, 0.6667, 0.1296], ["C", 0.8333, 0.0, 0.1296], ["C", 0.6667, 0.1667, 0.1296], ["C", 0.8333, 0.5, 0.1296], ["C", 0.0, 0.8333, 0.1296], ["C", 0.0, 0.3333, 0.1296], ["Si", 0.1667, 0.6667, 0.1728], ["Si", 0.3333, 0.0, 0.1728], ["Si", 0.1667, 0.1667, 0.1728], ["Si", 0.3333, 0.5, 0.1728], ["Si", 0.5, 0.8333, 0.1728], ["Si", 0.5, 0.3333, 0.1728], ["Si", 0.6667, 0.6667, 0.1728], ["Si", 0.8333, 0.0, 0.1728], ["Si", 0.6667, 0.1667, 0.1728], ["Si", 0.8333, 0.5, 0.1728], ["Si", 0.0, 0.8333, 0.1728], ["Si", 0.0, 0.3333, 0.1728], ["C", 1.0, 0.5, 0.1871], ["C", 0.1667, 0.8333, 0.1871], ["C", 0.0, 0.0, 0.1871], ["C", 0.1667, 0.3333, 0.1871], ["C", 0.3333, 0.6667, 0.1871], ["C", 0.3333, 0.1667, 0.1871], ["C", 0.5, 0.5, 0.1871], ["C", 0.6667, 0.8333, 0.1871], ["C", 0.5, 1.0, 0.1871], ["C", 0.6667, 0.3333, 0.1871], ["C", 0.8333, 0.6667, 0.1871], ["C", 0.8333, 0.1667, 0.1871], ["Si", 1.0, 0.5, 0.2304], ["Si", 0.1667, 0.8333, 0.2304], ["Si", 0.0, 0.0, 0.2304], ["Si", 0.1667, 0.3333, 0.2304], ["Si", 0.3333, 0.6667, 0.2304], ["Si", 0.3333, 0.1667, 0.2304], ["Si", 0.5, 0.5, 0.2304], ["Si", 0.6667, 0.8333, 0.2304], ["Si", 0.5, 1.0, 0.2304], ["Si", 0.6667, 0.3333, 0.2304], ["Si", 0.8333, 0.6667, 0.2304], ["Si", 0.8333, 0.1667, 0.2304], ["C", 0.1667, 0.6667, 0.2448], ["C", 0.3333, 0.0, 0.2448], ["C", 0.1667, 0.1667, 0.2448], ["C", 0.3333, 0.5, 0.2448], ["C", 0.5, 0.8333, 0.2448], ["C", 0.5, 0.3333, 0.2448], ["C", 0.6667, 0.6667, 0.2448], ["C", 0.8333, 0.0, 0.2448], ["C", 0.6667, 0.1667, 0.2448], ["C", 0.8333, 0.5, 0.2448], ["C", 0.0, 0.8333, 0.2448], ["C", 0.0, 0.3333, 0.2448], ["H", 0.1667, 0.6667, 0.2693], ["H", 0.3333, 0.0, 0.2693], ["H", 0.1667, 0.1667, 0.2693], ["H", 0.3333, 0.5, 0.2693], ["H", 0.5, 0.8333, 0.2693], ["H", 0.5, 0.3333, 0.2693], ["H", 0.6667, 0.6667, 0.2693], ["H", 0.8333, 0.0, 0.2693], ["H", 0.6667, 0.1667, 0.2693], ["H", 0.8333, 0.5, 0.2693], ["H", 0.0, 0.8333, 0.2693], ["H", 0.0, 0.3333, 0.2693], ["O", 0.6227, 0.3527, 0.8395], ["O", 0.4966, 0.5087, 0.9621], ["O", 0.2814, 0.7136, 0.8898], ["Lu", 0.1916, 0.9971, 0.6955], ["Si", 0.408, 0.2586, 0.7436], ["Si", 0.021, 0.831, 0.9504], ["O", 0.9883, 0.1988, 0.8489], ["O", 0.5732, 0.0019, 0.7889], ["O", 0.9193, 0.1396, 0.723], ["O", 0.8276, 0.3613, 0.7767], ["O", 0.5393, 0.9814, 0.9068], ["O", 0.4878, 0.9901, 0.6646], ["O", 0.3961, 0.4291, 0.843], ["O", 0.3447, 0.1711, 0.6662], ["O", 0.3753, 0.1004, 0.7305], ["O", 0.5644, 0.9912, 0.7255], ["Lu", 0.5841, 0.195, 0.9263], ["O", 0.9986, 0.4948, 0.9615], ["Lu", 0.3247, 0.5161, 0.9304], ["O", 0.545, 0.7092, 0.9117], ["O", 0.1614, 0.8343, 0.9665], ["O", 0.719, 0.7394, 0.7204], ["O", 0.7831, 0.3458, 0.9047], ["O", 0.0523, 0.3064, 0.779], ["Lu", 0.6721, 0.6342, 0.9313], ["O", 0.0871, 0.828, 0.8393], ["O", 0.6702, 0.3485, 0.6646], ["O", 0.1461, 0.4036, 0.9004], ["O", 0.4135, 0.9217, 0.8468], ["O", 0.2569, 0.2613, 0.737], ["O", 0.7476, 0.929, 0.8519], ["O", 0.042, 0.9465, 0.7892], ["Lu", 0.6573, 0.8505, 0.8071], ["O", 0.014, 0.9358, 0.7256], ["O", 0.1594, 0.8336, 0.663], ["Si", 0.3523, 0.53, 0.8232], ["O", 0.0307, 0.482, 0.7294], ["Lu", 0.5259, 0.1159, 0.8255], ["O", 0.1889, 0.489, 0.83], ["O", 0.2503, 0.8153, 0.7181], ["O", 0.5135, 0.3694, 0.7171], ["Si", 0.8263, 0.1012, 0.8625], ["Lu", 0.0008, 0.896, 0.8773], ["Si", 0.8663, 0.4321, 0.7432], ["Lu", 0.5602, 0.458, 0.808], ["O", 0.8178, 0.1453, 0.6642], ["Si", 0.1548, 0.9739, 0.8171], ["O", 0.0696, 0.8269, 0.916], ["O", 0.331, 0.6869, 0.9606], ["O", 0.9984, 0.4947, 0.6638], ["Lu", 0.8546, 0.7773, 0.7599], ["O", 0.1656, 0.0885, 0.8426], ["O", 0.311, 0.1698, 0.9611], ["O", 0.8566, 0.5773, 0.7337], ["Lu", 0.3112, 0.8543, 0.9266], ["O", 0.5114, 0.0059, 0.962], ["O", 0.6505, 0.8324, 0.6657], ["O", 0.353, 0.5866, 0.7217], ["O", 0.8238, 0.159, 0.9619], ["Lu", 0.6869, 0.9668, 0.9356], ["O", 0.6534, 0.3376, 0.9628], ["Lu", 0.201, 0.2806, 0.8702], ["O", 0.0147, 0.0, 0.6645], ["Si", 0.2839, 0.1727, 0.9238], ["Lu", 0.3385, 0.4165, 0.6959], ["O", 0.1283, 0.1023, 0.9056], ["O", 0.3133, 0.6545, 0.6632], ["Lu", 0.0462, 0.1207, 0.7607], ["Lu", 0.2206, 0.5231, 0.7621], ["O", 0.6912, 0.8117, 0.9638], ["Lu", 0.967, 0.3096, 0.6912], ["O", 0.3865, 0.5089, 0.7881], ["Lu", 0.5011, 0.8171, 0.8747], ["Lu", 0.3616, 0.9129, 0.7624], ["Lu", 0.4498, 0.7977, 0.6962], ["Lu", 0.9633, 0.3339, 0.9285], ["O", 0.7451, 0.1726, 0.8432], ["O", 0.5102, 0.5114, 0.6645], ["O", 0.0052, 0.9678, 0.9626], ["Lu", 0.2048, 0.7083, 0.8398], ["O", 0.2459, 0.7088, 0.785], ["O", 0.3067, 0.0132, 0.8001], ["O", 0.4584, 0.6992, 0.8316], ["O", 0.4846, 0.29, 0.776], ["O", 0.3606, 0.0811, 0.9123], ["Lu", 0.7402, 0.1149, 0.7549], ["Lu", 0.9559, 0.3492, 0.8193], ["O", 0.8606, 0.6725, 0.665], ["O", 0.7069, 0.6804, 0.7971], ["Lu", 0.6895, 0.5566, 0.6956], ["O", 0.9727, 0.53, 0.8429], ["O", 0.8366, 0.1003, 0.8997], ["Lu", 0.5562, 0.1691, 0.6948], ["O", 0.371, 0.3386, 0.9106], ["O", 0.1553, 0.3289, 0.6659], ["O", 0.8054, 0.6794, 0.8892], ["Lu", 0.7963, 0.485, 0.8696], ["O", 0.7647, 0.2951, 0.7203], ["Lu", 0.0548, 0.6621, 0.696], ["O", 0.8667, 0.6885, 0.9625], ["O", 0.161, 0.3473, 0.9611], ["O", 0.8084, 0.963, 0.7706], ["Lu", 0.8413, 0.9426, 0.6958]]}, "definitions": "The barrier for holes is the channel's valence edge less the insulator's, and that for electrons is the insulator's conduction edge less the channel's. By our own rule, the glass's valence edge passes over one filled level for every 20 anions, which in oxides usually puts it 0.2 to 0.7 eV under the highest, and with nitrogen can put it further. Its conduction edge passes over up to as many empty levels that are spread over fewer than ten atoms.", "run_times": ["r²SCAN and HSE06 on the channel's crystal (8 atoms): 8 s on 16 vCPUs (Intel Xeon).", "melt, quench and vibrations of the glass with PET-MAD, 6 runs (104 atoms): 1,004 to 2,505 s each on 4 vCPUs (AMD EPYC, Intel Xeon).", "r²SCAN relaxation of the glass in the DFT code, 6 runs (104 atoms): 158 to 762 s each on 16 vCPUs (AMD EPYC, Intel Xeon).", "levels of the glass in the DFT code, once with HSE06 and twice with dielectric-dependent PBE0, 6 runs (104 atoms): 435 to 1,070 s each on 16 vCPUs (AMD EPYC, Intel Xeon).", "melt and quench of the insulator on the channel with PET-MAD, 10 runs (271 atoms): 732 to 2,249 s each on 16 vCPUs (AMD EPYC, Intel Xeon).", "r²SCAN relaxation of the stack in the DFT code, 10 runs (367 atoms): 193 to 466 s each on 16 vCPUs (AMD EPYC, Intel Xeon)."]}